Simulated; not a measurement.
{"formula": "Ag2GaAsSe4", "space_group": "I-4", "property": "band gap under pressure", "method": {"name": "r²SCAN+rVV10, from cells of slightly less and more volume with the shape and atoms relaxed, at 0 K", "program": "dft", "known_error": "In our tests of r²SCAN on nine mostly stiff crystals without moments, the gap's dE/d ln V was on average 1.0 eV from the measured one and its dE/dP 7 meV per GPa, though a soft crystal's error per GPa can be many times that."}, "notes": ["The remaining notes are on the crystal's structure and ground state.", "r²SCAN+rVV10 puts Cu's and Ag's filled d levels too high, so such a compound's gap is typically 0.6 to 1.1 eV too narrow, and can close."], "caution": "Some of these results are doubtful; see the notes after them.", "values": {"gap_slope_with_pressure_meV_per_GPa": 5.0, "gap_slope_with_log_volume_eV": -0.28, "least_direct_gap_slope_with_log_volume_eV": 2.12, "hydrostatic_bulk_modulus_GPa": 55.9}, "structure": {"cell": {"a": 6.037, "c": 11.434}, "sites": [["Ag", "2a", 0, 0, 0], ["Ag", "2c", 0, 0.5, 0.25], ["Ga", "2b", 0, 0, 0.5], ["As", "2d", 0, 0.5, 0.75], ["Se", "8g", 0.2325, 0.2355, 0.6188]], "relaxed_in": "r²SCAN+rVV10", "starting_structure": "a calculated one from the Alexandria database"}, "ground_state": {"method": "r²SCAN+rVV10", "program": "dft", "energy_above_hull_meV_per_atom": 126, "band_gap_eV": 1.03, "magnetic_order": "none"}, "notes_on_the_results": {"notes": ["With 2% less and more volume (steps of 0.02 in ln V), and the shape and atoms relaxed, the pressure changes by +1.17 and −1.06 GPa, which is a bulk modulus of 55.9 GPa. Each 1% of volume changes a by 0.27% and c by 0.46%.", "The r²SCAN+rVV10 gap changes by +6 meV when squeezed and by −5 meV when stretched, so dE/d ln V is −0.28 eV and dE/dP is 5.0 meV per GPa.", "The least direct gap changes by −44 meV when squeezed and by +41 meV when stretched, so its dE/d ln V is 2.12 eV and its dE/dP is −38.0 meV per GPa.", "A small strain leads to a lower energy, so the structure may be unstable, and these results are for it with its symmetry kept.", "A slope of under 1 eV in the volume is within the method's error, so even its sign is unsure."]}, "run_times": {"this_property": ["r²SCAN+rVV10 relaxation in a fixed cell, 7 runs (8 atoms, 200 k-points): from 8 s (1 step) to 16 s (3 steps) on 16 vCPUs (AMD EPYC), summing to 83 s.", "r²SCAN+rVV10 single point with band energies, 3 runs (8 atoms, 4×4×4 k-mesh): from 18 s (bands at 45 k-points) to 19 s (bands at 46 k-points) on 4 vCPUs (AMD EPYC), summing to 55 s.", "Together these used 26 vCPU-minutes."]}}